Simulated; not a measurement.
{"step": "AlH3(N(CH3)3)* → AlH3* + N(CH3)3*", "covered_by": "CH3CH(CH3)O*, 5 in the cell, or 3.6 a nm²", "face": "Al₃Ti(110)", "about": "Part of a network of reactions for the thermal atomic layer deposition of Al3Ti on itself. The slab was cut from the crystal at rev-vdW-DF2's lattice (a = 3.833, c = 8.610 Å), and is 8.1 Å thick, with its lowest 57% of atoms held and Al outermost. In rev-vdW-DF2 it had the lowest surface energy of 23 endings of 9 low-index faces that aren't polar, each in its smallest cell, at chemical potentials midway between those of the film's equilibria with its two neighbouring solids. In rev-vdW-DF2's tests of this slab with Cl, CO and an adatom, a finer k-mesh than the energies' moved an energy of adsorption by up to 0.03 eV (1.9%), a wider cell (where the site was the same) by 0.007 eV (0.5%), and more held layers by 0.07 eV (4.5%), where the percentages are of those energies' mean size.", "method": "Plane-wave PAW DFT in our DFT code. rev-vdW-DF2 made the structures and vibrations, from starts that learned potentials proposed, and r²SCAN+rVV10, optB88-vdW and RPBE are single points on those structures. optB88-vdW is close kin to rev-vdW-DF2, so their agreement shows little. RPBE has no dispersion, so it binds large fragments too weakly, to the slab and to each other. A star marks what is adsorbed. Energies are electronic, with no zero-point energy unless they say so. PET-MAD ran with D3 dispersion. The slab is Al66Ti18, with its lowest 48 atoms held, in a cell of 1.40 nm² by 27.5 Å, with a dipole correction. Its k-mesh is 2×2 shifted for structures and 3×3 shifted for energies, which are extrapolated from a Gaussian smearing of 0.2 eV. Each energy had a search for lower electronic states. rev-vdW-DF2's also tested for a magnet, and the other methods have spin only where it found one. In a bond or a structure the slab's atoms are marked (s) and the layer's (l), and z is from the slab's highest atom under the layer alone. Atoms count as bonded within 1.22 times the sum of their covalent radii plus 0.1 Å, and hollows of different stacking aren't told apart. Wavenumbers are with the slab held still, so by the reduced mass the stretch of a bond to one of its atoms is too low, by up to about half where that atom is much the lighter. The layer is held still too, so the stretch of a heavy atom's bond to one of its light atoms can be several times too low. The layer's copies are spectators, and whatever the equation names is added to them. Every structure has that same count, which stay whole on the slab but are arranged anew, and its energy is taken against the layer alone, as its own search arranged it, which needn't be the lowest way. What is added can squeeze the spectators into the rest of a small cell, which can cost more than on a wide face at this coverage. Only a metal atom that is added, bare or in a complex, may bond to spectators, and not if one of its ligands is their like. Any other bond to one counts as another species, and so as another step. Whether such a layer would form, or last at a process's temperature, isn't tested here. Each reactant and product is at its lowest found, in a cell of its own with the whole layer. But AlH3(N(CH3)3)* was sought by landing the free molecule, so a lower form may lie behind a barrier. A path may pass through such a form, and the values still count from the given one.", "the_layer_alone_in_rev-vdW-DF2": {"copies_by_their_bonds": {"O to 2 Al": 5}}, "search": "The learned potential PET-MAD began 18 scans and 40 guesses with the bonds half made, tried tops in 64 further arrangements of the spectators, and refined the lowest. DFT tried 4 of its lowest paths, and a lower one may exist. Moves between sites, of the spectators too, are taken to be faster than the step.", "known_errors": ["Against 15 barriers of small molecules on Ru, Rh, Ir and NiAl, derived from measurements (three are those of functionals that match molecular beams, one of them RPBE), the mean absolute error was 0.41 eV (46% of the mean size) in rev-vdW-DF2, 0.50 (55%) in r²SCAN+rVV10, 0.35 (39%) in optB88-vdW and 0.16 (18%) in RPBE. On average rev-vdW-DF2 put the 7 from the gas 0.56 eV (77%) too low, the 5 splittings on the surface 0.29 eV (31%) too low and the 3 recombinations 0.28 eV (22%) too high. In rev-vdW-DF2, 29 differences between them of over 0.2 eV (0.87 on average) were 58% off, and 86% had the right sign. So rev-vdW-DF2 missed our pass mark (0.2 eV and 25%, with differences under 50% off and 85% right in sign). RPBE met it. Trends between faces are barely tested. No measured case had a halogen, a precursor or a large ligand, or was on Mo or a silicide.", "In all 26 whole reactions that were checked against tabulated enthalpies (of metal halides, carbonyls and RuO₄), all four methods put the way from the gaseous precursor to the film too far uphill, by a mean 1.6 to 1.9 eV a molecule (47% to 57% of the mean size). Their spread doesn't show this error, and how it's shared among the steps is unknown.", "That check is of clean faces. Among spectators only two values were checked, water's binding among O on Ru and CO's barrier to burning among O on Rh (with 0.44 of a layer, against the measured 0.5), and the mean absolute error was 0.18 eV (20% of the mean size) in rev-vdW-DF2, 0.33 (37%) in r²SCAN+rVV10, 0.18 (21%) in optB88-vdW and 0.27 (30%) in RPBE. These are too few for a pass.", "A lower arrangement may exist. A fragment that is no step's reactant has seldom had such a start.", "Of 161 random states and tops on covered faces, a search twice as long from another seed found one lower by over 0.1 eV for 29 (18%), by 1.12 eV at most, and only a higher one for 25. It found one for 1 of the 2 that had none.", "In 14 random cases with no spin in the narrower cells, VASP's r²SCAN+rVV10 gave the saddles' heights over their two ends within 0.008 eV of this program's on average (1.0% of their mean size), and 0.04 eV at worst."], "outcome": "On the lowest proposed path DFT found no saddle, and its start relaxed straight to the products. The top is no stationary point: DFT relaxed it with its reacting coordinates held where PET-MAD's path was highest, and with springs on any other bond within the adsorbate that was about to part.", "top_above_the_reactants_eV": {"covered": {"rev-vdW-DF2": 0.66, "r²SCAN+rVV10": 0.7, "optB88-vdW": 0.58, "RPBE": 0.14, "range": "0.56 eV, 108% of their mean size (0.12 eV without RPBE)"}, "clean": {"rev-vdW-DF2": 0.57, "r²SCAN+rVV10": 0.7, "optB88-vdW": 0.54, "RPBE": 0.46}}, "top_above_the_free_molecule_eV": {"covered": {"rev-vdW-DF2": -0.13, "r²SCAN+rVV10": -0.31, "optB88-vdW": -0.21, "RPBE": 1.46, "range": "1.77 eV, 336% of their mean size (0.18 eV without RPBE)", "signs": "differ, but only by RPBE's"}, "clean": {"rev-vdW-DF2": -0.89, "r²SCAN+rVV10": -0.98, "optB88-vdW": -0.84, "RPBE": -0.17}}, "entrance": "PET-MAD pressed the molecule through the layer onto the slab and lifted it off in several ways, and DFT relaxed only the highest point of the lowest one or two, with the height of its centre held and springs that keep its bonds from stretching far, which can raise it. A point whose layer then moved by over 0.8 Å is passed over, so the easiest way in may be lower. It lay 5.7 Å from the slab, and at -0.19 eV against the free molecule in rev-vdW-DF2. So no clear barrier over the gas was seen, but the potential may hide one further in. The layer moved by up to 0.4 Å in that relaxation, so a point further in may lie higher.", "rates": {"about": "By transition-state theory, at kT/h over the highest in free energy of the top and the two sides, with no tunnelling, diffusion or count of equivalent paths. Where two fragments meet, a constant is per site, and is to be multiplied by both coverages. The adsorbate's atoms vibrate harmonically on a rigid slab, with imaginary modes and those under 50 cm⁻¹ raised to that, which understates the entropy of what is loosely bound. They leave out the layer's own vibrations and the entropy of its arrangements. The products apart have no energy here, so no rise to them is counted.", "°C": [200, 300, 400], "forward": {"rev-vdW-DF2_zero_point_change_to_the_top_eV": -0.04, "rev-vdW-DF2_prefactor_over_the_top_at_300_°C_per_s": "7.7e+12", "log10_rate_constant_per_s": {"rev-vdW-DF2": [6.2, 7.4, 8.3], "r²SCAN+rVV10": [5.8, 7.1, 7.9], "optB88-vdW": [7.0, 8.1, 8.8], "RPBE": [11.8, 12.0, 12.2], "range": [6.0, 4.9, 4.3], "range_without_RPBE": [1.2, 1.0, 0.9]}}, "from_the_gas": {"about": "Of an ideal gas that is trapped at every collision, and then either leaves or takes this step, on 15 sites a nm². It assumes a free way to where the path begins, which may be a ready hole in the layer, so the real chance may be orders of magnitude lower.", "collisions_per_site_and_s_at_10_Pa": [8600.0, 7800.0, 7200.0], "log10_chance_per_collision_if_the_way_in_is_free": {"rev-vdW-DF2": [-4.7, -4.8, -4.9], "r²SCAN+rVV10": [-2.8, -3.2, -3.5], "optB88-vdW": [-3.8, -4.1, -4.3], "RPBE": [-21.6, -18.8, -16.8], "range": [18.8, 15.6, 13.3], "range_without_RPBE": [1.9, 1.6, 1.4]}}}, "in_rev-vdW-DF2": {"apart": {"AlH3(N(CH3)3)*": "Al to 3 Al and 1 Ti; H to 1 Al and 1 Ti; H to 1 Al"}, "along_the_path": {"top": {"eV_against_the_top_on_the_structures_mesh": 0.0, "parting_Al1–N6_Å": 2.56, "bonded": "Al to 4 Al and 1 Ti; H to 1 Al (×3); Al to a spectator's O"}, "after": {"eV_against_the_top_on_the_structures_mesh": -0.34, "parting_Al1–N6_Å": 4.41, "bonded": "Al to 4 Al and 1 Ti; H to 1 Al (×3); Al to a spectator's O"}}, "at_the_top": {"bonds_to_the_slab_Å": {"Al1–Al(s)": [2.8, 2.85, 2.86, 2.91], "Al1–Ti(s)": [3.0], "H15–Al(s)": [1.78], "H16–Al(s)": [1.85], "H17–Al(s)": [1.8]}, "own_bonds_Å": {"C2–N6": 1.47, "N6–C7": 1.47, "N6–C11": 1.47, "Al1–H15": 1.81, "Al1–H16": 1.79, "Al1–H17": 1.8}, "bader_charge_e": -0.6, "bader_charges_e": {"Al1": 1.83, "C2": 0.31, "N6": -1.0, "C7": 0.31, "C11": 0.3}, "work_function_eV": {"the_layer_alone": 2.86, "with_it": 2.44}, "wavenumbers_cm-1": "56 75 98 114 164 171 183 223 249 260 285 303 415 435 457 580 681 768 814 928 993 1002 1011 1029 1060 1077 1084 1137 1184 1199 1230 1240 1251 1379 1387 1420 1421 1433 1435 1445 1453 1461 2862 2865 2875 3021 3031 3042 3069 3081 3089", "to_the_nearest_spectators_Å": ["Al1–O(l) 1.96", "H13–H(l) 2.15", "H14–H(l) 2.27"], "structure_Å": "Al1 0.00 0.00 1.55; C2 -1.42 -0.33 4.54; H3 -1.30 0.71 4.84; H4 -2.21 -0.39 3.78; H5 -1.72 -0.92 5.43; N6 -0.17 -0.85 3.96; C7 0.96 -0.61 4.88; H8 0.75 -1.05 5.87; H9 1.86 -1.08 4.47; H10 1.14 0.46 5.00; C11 -0.30 -2.31 3.81; H12 -0.44 -2.79 4.81; H13 0.60 -2.71 3.34; H14 -1.16 -2.55 3.18; H15 1.17 -1.37 1.66; H16 1.42 1.08 1.66; H17 -1.34 -1.20 1.64; Ti(s) -0.09 -0.02 -1.45; Al(s) -1.44 -2.03 0.05; Al(s) 1.35 1.90 0.00; Al(s) 1.26 -2.07 0.03; Al(s) -1.46 1.97 0.09; O(l) -1.06 1.59 1.99; H(l) 1.27 -4.52 2.40; H(l) -2.63 -4.05 2.32"}}, "notes": ["In RPBE the reactant lies above the free molecule at this structure, so barriers and rates from that state mean little there."], "run_times": ["a search for a fragment's layers with the learned potential PET-MAD (216 atoms): 9,091 s on 16 vCPUs (AMD EPYC).", "anneals by molecular dynamics, and relaxations with a learned potential, and not DFT (139 atoms): 122 s on one shared H100.", "relaxations with a learned potential, and not DFT (139 atoms): 2 s on one shared H100.", "rev-vdW-DF2 relaxation of a slab in our DFT code, 5 runs (139 atoms): 170 to 626 s each on 16 vCPUs (AMD EPYC, Intel Xeon).", "rev-vdW-DF2 single point on a slab in our DFT code, with a search for lower electronic states, 3 runs (139 to 156 atoms): 31 to 397 s each on 16 vCPUs (AMD EPYC, Intel Xeon).", "a search for a fragment's poses with the learned potential PET-MAD (101 atoms): 839 s on 16 vCPUs (AMD EPYC).", "a search for a step's saddles with the learned potential PET-MAD, 2 runs (101 to 156 atoms): 2,686 to 3,640 s each on 16 vCPUs (AMD EPYC, Intel Xeon).", "a search for a fragment's poses among spectators with the learned potential PET-MAD (156 atoms): 2,276 s on 16 vCPUs (Intel Xeon).", "rev-vdW-DF2 search for a saddle and its ends in our DFT code, with the learned potential PET-MAD choosing the steps (156 atoms): 3,004 s on 16 vCPUs (Intel Xeon).", "r²SCAN+rVV10 single point on a slab in our DFT code, with a search for lower electronic states, 2 runs (139 to 156 atoms): 195 to 248 s each on 16 vCPUs (AMD EPYC, Intel Xeon).", "optB88-vdW single point on a slab in our DFT code, with a search for lower electronic states, 2 runs (139 to 156 atoms): 61 to 83 s each on 16 vCPUs (AMD EPYC).", "RPBE single point on a slab in our DFT code, with a search for lower electronic states, 2 runs (139 to 156 atoms): 39 to 62 s each on 16 vCPUs (AMD EPYC, Intel Xeon).", "rev-vdW-DF2 force constants of an adsorbate by finite differences in our DFT code, 3 runs (156 atoms): 937 to 1,784 s each on 16 vCPUs (Intel Xeon)."]}